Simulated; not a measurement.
{"formula": "NiTeSe2", "space_group": "R-3m", "property": "optical response and colour of a metal", "method": {"name": "r²SCAN", "program": "dft", "known_error": "In our tests on 21 metals, its reflectance near 633 nm missed the measured one by 4 percentage points in the median, but by 19 to 28 in copper, TiN and AuAl₂, and in an earlier test by 38 in VN."}, "notes": ["The spectrum is that of independent particles, without local fields or spin–orbit coupling. The free electrons' damping isn't calculated, but taken as 0.1 eV. The transitions between bands are smeared by 0.1 eV, and their lifetimes, which would smooth peaks and dips, are left out.", "A reflectance is a flat surface's at normal incidence, and the colour is that of its mirror reflection in daylight. They and ε are means over polarisations. The film is free-standing and has that mean ε, and the sunlight is AM1.5G. The sphere is far smaller than the wavelength, and a value for a range is a mean over photon energy.", "These are the figures of the magnetic order that is given, and can change much with that order. The plasma energy and colour can be far off if the moments are false.", "The lowest plasmon is taken as the first energy at which ε₁ rises through zero with an ε₂ under 2, or under 5 if that zero is sharp. The strongest peak of energy loss can lie far higher. Over 8 eV ε₁ often grazes zero, so the plasmon can be many eV wide, and another zero could have counted. Its energy hasn't been tested against measurement.", "The remaining notes are on the crystal's structure and ground state.", "Without a U, r²SCAN can turn an insulating sulfide or selenide with moments into a metal, as r²SCAN did GaV₄S₈ in our tests, though most such metals had no gap in HSE06 either.", "r²SCAN can give a metal moments that are too large, or that the real one lacks, and can choose the wrong order."], "caution": "The crystal's structure or ground state is in some doubt; see the notes after the results.", "structure": {"cell": {"a": 3.598, "c": 24.223}, "sites": [["Ni", "3a", 0, 0, 0], ["Te", "3b", 0, 0, 0.5], ["Se", "6c", 0, 0, 0.3854]], "relaxed_in": "r²SCAN", "starting_structure": "a calculated one from the Alexandria database"}, "values": {"unscreened_plasma_energy_of_free_electrons_eV": 4.01, "least_unscreened_plasma_energy_over_polarisations_eV": 2.11, "polarisation_of_plasmon_and_onset": "across c", "lowest_plasmon_eV": 19.53, "interband_onset_eV": null, "reflectance_percent": {"450 nm": 50, "550 nm": 58, "633 nm": 59, "650 nm": 59}, "permittivity_at_633_nm": {"ε1": -5.5, "ε2": 15}, "interband_ε2": {"0.5 eV": 60, "0.75 eV": 50, "1 eV": 59, "1.25 eV": 40, "1.5 eV": 20, "2 eV": 15, "3 eV": 10, "5 eV": 3.8}, "plasmonic_quality_−ε1/ε2_at_633_nm": 0.36, "colour_CIELAB": {"L*": 81, "a*": -1, "b*": 6, "C*": 6}, "sunlight_absorbed_by_an_opaque_piece_percent": 35, "daylight_through_a_10_nm_film_percent": 31, "width_of_hyperbolic_range_eV": 0.0, "absorption_of_a_small_sphere_in_water_um2_per_um3": {"400 to 700 nm": 26, "700 to 1350 nm": 5.0}, "mean_interband_ε2_from_800_to_2500_nm": 45}, "ground_state": {"method": "r²SCAN", "program": "dft", "energy_above_hull_meV_per_atom": 87, "magnetic_order": "antiferromagnetic"}, "notes_on_the_results": {"notes": ["The free electrons' plasma energy is 4.01 eV (4.7 across c and 2.1 along c). The plasmon is given for light polarised across c, where the crystal conducts best. That polarisation's ε₁ first rises through zero at 4.27 eV, but with an ε₂ of 2.9 that is too damped to count as a plasmon. With such a loss a zero counts only if its width is under a fifth of its energy, and this one's width is 2.13 eV. The lowest zero that is sharp, or has little loss, is the plasmon at 19.53 eV.", "For light polarised across c, the ε₂ of the transitions between bands is already over 1 at 0.3 eV, the lowest energy that is looked at, so no onset is given. A clear window, in which it stays under 1 just above the plasmon, is looked for only where the plasmon lies under 5 eV.", "At 633 nm, depending on the polarisation, it reflects 58% across c and 60% along c, a contrast of 3 points by the unrounded values.", "Between 0.5 and 5 eV, a small sphere of it in water absorbs with its most prominent peak at 3.84 eV, where its cross-section for each volume is 70 μm² per μm³ and ε is −1.3 + 3.6i for the polarisation that absorbs most. The sphere's plasmon needs ε₁ near −3.5 and a small ε₂.", "From 4.27 eV to 8 eV, the highest that is looked at, ε₁ is negative for one polarisation and positive for another, and that is the widest of several such stretches. But to count as hyperbolic it has to be larger in size than ε₂ in both, and no such range is 0.05 eV wide. Within that stretch it comes nearest at 5.28 eV, where ε is 1.8 + 1.9i across c and −4.4 + 5.3i along c.", "The remaining notes are on the crystal's structure and ground state.", "The Ni ions lie on a symmetry axis and, by a rough count from the net moment, may have their d level partly filled. Uniform strains that split it led to no clearly lower state, but no run started from a Jahn–Teller distortion that alternates from ion to ion. So r²SCAN could have missed a gap that needs such a distortion, or an order of the orbitals or charges."]}, "run_times": {"this_property": ["r²SCAN single point with independent-particle optics (8 atoms, 484 k-points, 130 bands, k·p interpolation between the k-points, spin-polarised): 6.0 min on 4 vCPUs (Intel Xeon)."]}}